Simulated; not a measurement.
{"formula": "Ca3Be2(HPO4)2(PO4)2·4H2O", "space_group": "P2_1/c", "property": "relaxed structure and formation energy", "method": {"name": "r²SCAN", "program": "dft", "known_error": "On oxides and halides in our tests, it missed measured formation enthalpies by 0.07 eV per atom and volumes by 1% on average. Its competing phases and elements may have used any of our builds. Put on one zero, their energies agreed within 0.13 meV per atom in nine of ten, but about one magnetic run in fifty ended in another state."}, "notes": ["The hull is built from a list of measured and predicted phases of these elements, in the same method. Most of those were relaxed by a learned potential and then loosely by DFT, which in a few left the potential's cell as it was.", "The formation energy leaves out zero-point energy, which matters with so much hydrogen.", "A label such as Ca1 counts that element's sites, in the structure's order.", "The gap in r²SCAN is typically 20 to 30% too narrow, by our tests."], "values": {"formation_energy_eV_per_atom": -2.222, "energy_above_hull_meV_per_atom": 0, "cohesive_energy_eV_per_atom": 4.98, "band_gap_eV": 6.06, "gap_is_direct": true, "least_direct_gap_eV": 6.06, "density_g_per_cm3": 2.56, "volume_Å3_per_atom": 9.87, "magnetic_order": "none", "dimensions_of_bonding": 3, "is_polar": false, "nearest_neighbours_Å": {"H–O": 0.98, "P–O": 1.52, "Be–O": 1.59, "Ca–O": 2.28}, "neighbours": {"Ca1": "6 O (2 at 2.28, 2 at 2.39 and 2 at 2.48 Å) [CaO₆ octahedron, angles 73 to 107°; 2 more O at 3.12 Å]", "Ca2": "8 O (7 at 2.31 to 2.54 and 1 at 2.95 Å)", "Be": "4 O (1 at 1.59, 1 at 1.60 and 2 at 1.63 Å) [BeO₄ tetrahedron, angles 107 to 115°]", "H1, H2, H3 and H4": "1 O at 0.98 to 0.99 Å, facing 1 O at 1.83 to 1.91 Å (O–H···O 162 to 173°)", "H5": "1 O at 1.00 Å, facing 1 O at 1.73 Å (O–H···O 170°)", "P1 and P2": "4 O at 1.52 to 1.57 Å", "O1": "1 P at 1.53 Å and 2 Ca at 2.31 and 2.51 Å", "O2": "2 H at 0.98 and 0.99 Å (103° apart) and 2 Ca at 2.48 Å (Ca–O–Ca 106°)", "O3": "1 P at 1.52 Å and 3 Ca (1 at 2.39, 1 at 2.45 and 1 at 2.95 Å)", "O4": "2 H at 0.98 Å (106° apart) and 1 Ca at 2.54 Å", "O5": "1 P at 1.54 Å and 1 Ca at 2.28 Å", "O6 and O7": "1 P at 1.54 to 1.55 Å, 1 Be at 1.59 to 1.63 Å and 1 Ca at 2.41 to 2.49 Å", "O8 and O10": "1 P at 1.52 to 1.54 Å and 1 Be at 1.60 to 1.63 Å", "O9": "1 H at 1.00 Å and 1 P at 1.57 Å"}, "shortest_distances_of_other_pairs_Å": {"Ca–P": 3.13, "Ca–Be": 3.49, "Be–Be": 3.86, "Ca–Ca": 3.95}, "lowest_mixture_of_other_formulas": [{"formula": "CaHPO4", "space_group": "P1", "share_of_atoms": 0.359, "formation_energy_eV_per_atom": -2.592, "structure_is_from": "the Materials Project"}, {"formula": "CaBe2(PO4)2", "space_group": "P2_1/c", "share_of_atoms": 0.333, "formation_energy_eV_per_atom": -2.91, "structure_is_from": "the Materials Project"}, {"formula": "H2O", "space_group": "Cmc2_1", "share_of_atoms": 0.308, "formation_energy_eV_per_atom": -1.045, "structure_is_from": "the Materials Project"}], "energy_above_that_mixture_meV_per_atom": 0}, "measured": ["Measured: density 2.53 g/cm³ (fransoletite, X-ray cell).", "Measured: volume 9.96 Å³/atom (diffraction)."], "structure": {"cell": {"a": 7.042, "b": 15.016, "c": 7.323, "beta": 96.23}, "sites": [["Ca", "2a", 0, 0, 0], ["Ca", "4e", 0.045, 0.1965, 0.3601], ["Be", "4e", 0.4483, 0.7094, 0.1275], ["H", "4e", 0.1703, 0.5169, 0.144], ["H", "4e", 0.2669, 0.0225, 0.3707], ["H", "4e", 0.2753, 0.5836, 0.2791], ["H", "4e", 0.3726, 0.0839, 0.521], ["H", "4e", 0.4721, 0.562, 0.6246], ["P", "4e", 0.2341, 0.6516, 0.7911], ["P", "4e", 0.3518, 0.1514, 0.0237], ["O", "4e", 0.0359, 0.6722, 0.8468], ["O", "4e", 0.1464, 0.5626, 0.2353], ["O", "4e", 0.1488, 0.1404, 0.0729], ["O", "4e", 0.2459, 0.0625, 0.4727], ["O", "4e", 0.2433, 0.562, 0.6895], ["O", "4e", 0.2713, 0.7278, 0.6561], ["O", "4e", 0.3578, 0.2379, 0.9118], ["O", "4e", 0.3899, 0.6461, 0.9549], ["O", "4e", 0.3918, 0.0702, 0.8973], ["O", "4e", 0.4967, 0.6483, 0.311]], "relaxed_in": "r²SCAN", "before_relaxation": {"source": "a calculated one from the Materials Project", "space_group": "P2_1/c", "cell": {"a": 7.146, "b": 15.166, "c": 7.406, "beta": 95.83}, "sites": [["Ca", "2a", 0, 0, 0], ["Ca", "4e", 0.0452, 0.197, 0.3585], ["Be", "4e", 0.4462, 0.7083, 0.1269], ["H", "4e", 0.1605, 0.5187, 0.1444], ["H", "4e", 0.2684, 0.0226, 0.3906], ["H", "4e", 0.2727, 0.5831, 0.2817], ["H", "4e", 0.3483, 0.0835, 0.5541], ["H", "4e", 0.4621, 0.5645, 0.6246], ["P", "4e", 0.2327, 0.6521, 0.7934], ["P", "4e", 0.3565, 0.1516, 0.0251], ["O", "4e", 0.0358, 0.6741, 0.8485], ["O", "4e", 0.1427, 0.5643, 0.2391], ["O", "4e", 0.1546, 0.1387, 0.0728], ["O", "4e", 0.2309, 0.0612, 0.4884], ["O", "4e", 0.2394, 0.5618, 0.6933], ["O", "4e", 0.2728, 0.7275, 0.6584], ["O", "4e", 0.3609, 0.2395, 0.9174], ["O", "4e", 0.3862, 0.6454, 0.9561], ["O", "4e", 0.4006, 0.0726, 0.8947], ["O", "4e", 0.4949, 0.6471, 0.3093]]}}, "notes_on_the_results": {"notes": ["DFT reaches this structure both by itself and after a learned potential has taken the relaxation's first steps. No distortion of lower symmetry was looked for, except any that an order of spins or orbitals brings, so the crystal may be unstable against one.", "Through its 6 O, Ca1 shares edges with 2 Ca, and corners with 2 Ca (Ca–O–Ca 122°) and 4 P. Through its 8 O, Ca2 shares edges with 3 Ca and 2 P, and corners with 1 Ca, 2 Be and 2 P. Through its 4 O, Be shares corners with 2 Ca and 4 P. Through its 4 O, each P shares an edge with 1 Ca, and corners with 2 Ca and 2 Be.", "The formation energy is relative to fcc Ca, hcp Be, H₂ molecules, black P (measured enthalpies usually start from red P or else from white P, which lies higher) and O₂ molecules.", "Another structure of this formula, one from the Materials Project in space group P-1, is level with the crystal, and has nearly the same volume.", "The relaxed crystal is itself among the listed phases, one from the Materials Project, and the Materials Project or the COD lists a sample in its space group.", "No moments survive from a start with parallel spins.", "The band gap is direct, at Γ."]}, "run_times": {"relaxation_and_ground_state": ["The learned potential PET-MAD, first guess at the structure, which DFT may not use (78 atoms): 31 s on 4 vCPUs (AMD EPYC).", "r²SCAN single point, 3 runs (78 atoms): from 12 s (12 k-points, spin-polarised) to 43 s (60 k-points) on 16 vCPUs, summing to 79 s.", "r²SCAN relaxation, 2 runs (78 atoms): 15 s (8 k-points, 7 steps) and 43 s (12 k-points, 8 steps) on 16 vCPUs.", "r²SCAN single point with band energies, 2 runs (78 atoms, 16 k-points): 9 s (bands at 6 k-points) and 37 s (bands at 46 k-points) on 16 vCPUs.", "Together these used 51 vCPU-minutes."]}}